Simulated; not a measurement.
{"formula": "Ti7NbN8", "space_group": "Fm-3m", "property": "dilute substitutional solute", "of": {"solute": "O", "on_the_site_of": "N"}, "method": {"name": "r²SCAN supercell, relaxed in a fixed cell and corrected for its strain", "program": "dft", "known_error": "In pure non-magnetic metals, plain r²SCAN missed 22 measured heats of solution by 0.13 eV on average and up to 0.5, 32 changes of volume by 0.6 Å³ and up to 3.8, with transition metals' the worst, and 18 bindings with a vacancy by 0.07 eV and up to 0.2, and all three heats at saturation were 0.3 to 0.7 eV too high; no compound was checked."}, "notes": ["One atom of O took the place of one of N in a supercell of 96 atoms that repeats every 10.4 Å, and the atoms were relaxed in the fixed cell. Each of two unlike sites was calculated.", "No site between the atoms was calculated. Each relaxation kept its starting symmetry, so a lower form with less would have been missed. Zero-point motion and the entropy of vibrations are left out.", "An element's sites are numbered in the order in which the structure lists them."], "values": {"replaces": "N", "site": ["N", "8c", 0.25, 0.25, 0.25], "heat_of_solution_from_its_element_eV": -3.9, "chemical_potential_of_the_replaced_atom_for_that_heat_from_its_element_eV": -2.2, "heat_of_solution_at_saturation_eV": 0.27, "change_of_volume_Å3_per_solute_atom": 1.0}, "structure": {"cell": {"a": 8.515}, "sites": [["Ti", "4a", 0, 0, 0], ["Ti", "24d", 0, 0.25, 0.25], ["Nb", "4b", 0.5, 0.5, 0.5], ["N", "8c", 0.25, 0.25, 0.25], ["N", "24e", 0.2461, 0, 0]], "relaxed_in": "r²SCAN", "starting_structure": "an ordered model of a disordered alloy, made by putting other elements into a structure from the Materials Project or the Crystallography Open Database and relaxing it with the learned potential PET-OMat"}, "ground_state": {"method": "r²SCAN", "program": "dft", "energy_above_hull_meV_per_atom": 27, "magnetic_order": "none"}, "notes_on_the_results": {"notes": ["Its heat of solution on N1 is −3.90 eV, counted from O₂ molecules, so dissolving it gives off heat. That is for the growth of the host that favours the solute most, with a chemical potential, counted from the element at 0 K, of −2.20 eV for N, in equilibrium with solid TiN from the Materials Project and solid Nb₂N from the Materials Project. It would be −3.84 eV on N2. At saturation the heat on N1 is 0.27 eV, with chemical potentials, counted from the elements at 0 K, of −4.16 eV for O and −2.20 eV for N, in equilibrium with solid TiN from the Materials Project, solid Nb₂N from the Materials Project and solid Ti₄O₇ from the Materials Project. The higher that is, the less dissolves there. The other elements' sites weren't calculated, and may be cheaper. The host lies 27 meV per atom above its competing phases, which set the chemical potentials. Its own atoms' are on average that much higher, and one element's may be several times that, which would shift the heats.", "Relaxing moves the nearest atoms: 6 Ti by 0.10 Å outwards on average. By the cell's stress and the host's bulk modulus, each atom of O would swell the crystal by 1.0 Å³, or 10% of a mean atom's volume. No moment was put on the solute."]}, "run_times": {"this_property": ["Choice of a supercell: 2 s on 16 vCPUs (AMD EPYC).", "r²SCAN single point, 3 runs (16 atoms, 1,080 k-points): 63 to 65 s each on 4 vCPUs (AMD EPYC), summing to 3.2 min.", "r²SCAN single point, 4 runs (96 atoms): from 2.5 min (3×3×3 k-mesh, spin-polarised) to 5.8 min (180 k-points) on 16 vCPUs (AMD EPYC), summing to 16 min.", "r²SCAN relaxation in a fixed cell, 4 runs (96 atoms, 3×3×3 k-mesh): from 89 s (4 steps) to 2.5 min (8 steps) on 16 vCPUs (AMD EPYC), summing to 7.4 min.", "Together these used 6.4 vCPU-hours.", "Its runs, timed or not, include those on the perfect crystal, but not any shared ones behind its elements' energies and its competing phases."]}}